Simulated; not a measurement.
{"formula": "ZrTaGa", "space_group": "Ima2", "property": "relaxed structure and formation energy", "method": {"name": "r²SCAN", "program": "dft", "known_error": "On alloys and other crystals with few anions or none in our tests, it missed measured formation enthalpies by 0.05 eV per atom and volumes by 1.5% on average. Its competing phases and elements may have used any of our builds. Put on one zero, their energies agreed within 0.13 meV per atom in nine of ten, but about one magnetic run in fifty ended in another state."}, "notes": ["A learned potential took the relaxation's first steps, and DFT finished it. No distortion of lower symmetry was looked for, except any that an order of spins or orbitals brings, so the crystal may be unstable against one.", "The values with spin–orbit coupling rest on a further run, with no atom moved. All the others leave it out.", "The hull is built from a list of measured and predicted phases of these elements, in the same method. Most of those were relaxed by a learned potential and then loosely by DFT, which in a few left the potential's cell as it was.", "In our tests the cohesive energies of 22 transition metals missed by 0.4 eV per atom on average, and a compound carries its elements' errors in proportion.", "The states at the Fermi level are averaged over about 0.1 eV.", "The formation energy is relative to ω-Zr (lower in r²SCAN than its usual form), bcc Ta and α-Ga.", "Our list of phases has no other structure of this formula, so none was compared."], "structure": {"cell": {"a": 5.218, "b": 6.495, "c": 6.506}, "sites": [["Zr", "4b", 0.25, 0.1519, 0], ["Ta", "4b", 0.25, 0.6566, 0.1902], ["Ga", "4a", 0, 0, 0.3525]], "relaxed_in": "r²SCAN", "before_relaxation": {"source": "a calculated one from the Open Quantum Materials Database", "space_group": "Ima2", "cell": {"a": 5.246, "b": 6.517, "c": 6.525}, "sites": [["Zr", "4b", 0.25, 0.1525, 0], ["Ta", "4b", 0.25, 0.6556, 0.1907], ["Ga", "4a", 0, 0, 0.3513]]}}, "values": {"formation_energy_eV_per_atom": -0.398, "energy_above_hull_meV_per_atom": 88, "cohesive_energy_eV_per_atom": 5.89, "band_gap_eV": 0.0, "states_at_fermi_level_per_eV_per_atom": 0.41, "unenhanced_sommerfeld_coefficient_mJ_per_K2_per_mol_of_atoms": 0.97, "density_g_per_cm3": 10.3, "volume_Å3_per_atom": 18.38, "magnetic_order": "none", "formation_energy_with_spin_orbit_eV_per_atom": -0.399, "band_gap_with_spin_orbit_eV": 0.0, "states_at_fermi_level_with_spin_orbit_per_eV_per_atom": 0.41, "dimensions_of_bonding": 3, "is_polar": true, "nearest_neighbours_Å": {"Ga–Ga": 2.61, "Ta–Ga": 2.75, "Zr–Ga": 2.78}, "neighbours": {"Zr": "4 Ga (2 at 2.78 and 2 at 2.82 Å), 7 Ta at 2.84 to 3.50 Å and 4 Zr (2 at 3.27 and 2 at 3.49 Å)", "Ta": "4 Ga (2 at 2.75 and 2 at 2.79 Å), 7 Zr at 2.84 to 3.50 Å and 4 Ta (2 at 3.31 and 2 at 3.47 Å)", "Ga": "2 Ga at 2.61 Å, 4 Ta (2 at 2.75 and 2 at 2.79 Å) and 4 Zr (2 at 2.78 and 2 at 2.82 Å)"}, "lowest_mixture_of_other_formulas": [{"formula": "ZrGa", "space_group": "I4_1/amd", "share_of_atoms": 0.667, "formation_energy_eV_per_atom": -0.724, "structure_is_from": "the Materials Project"}, {"formula": "Ta", "space_group": "P-42_1m", "share_of_atoms": 0.333, "formation_energy_eV_per_atom": -0.01, "lies_below_the_elements_reference": true, "structure_is_from": "the Materials Project"}], "energy_above_that_mixture_meV_per_atom": 88}, "notes_on_the_results": {"notes": ["No lower state came from starting with parallel or opposed spins."]}, "run_times": {"relaxation_and_ground_state": ["The learned potential PET-MAD, first guess at the structure, which DFT may not use (6 atoms): 20 s on 4 vCPUs (AMD EPYC).", "r²SCAN single point, 10 runs: from 11 s (6 atoms, 360 k-points, light settings) to 49 s (12 atoms, 160 k-points, spin-polarised, light settings) on 4 vCPUs (Intel Xeon), summing to 4.2 min.", "r²SCAN single point, 2 runs (12 atoms, 180 k-points, spin-polarised, light settings): 12 to 27 s each on 16 vCPUs.", "r²SCAN relaxation (6 atoms, 320 k-points, 6 steps): 24 s on 4 vCPUs (Intel Xeon).", "r²SCAN single point with band energies (6 atoms, 384 k-points, bands at 317 k-points): 12 s on 16 vCPUs (Intel Xeon).", "r²SCAN single point with density of states (6 atoms, 192 k-points, 1,536-point k-mesh for the density of states): 29 s on 4 vCPUs (Intel Xeon).", "r²SCAN+SOC single point with density of states (6 atoms, 192 k-points, 1,536-point k-mesh for the density of states): 28 s on 16 vCPUs (Intel Xeon).", "Together these used 43 vCPU-minutes."]}}